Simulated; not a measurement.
{"formula": "CaAgZn11", "space_group": "C2/m", "property": "electric field gradients and quadrupole couplings", "method": {"name": "r²SCAN", "program": "dft", "known_error": "In our tests on 74 crystals, 83 quadrupole couplings of various elements lay typically 10% from the measured ones, and within 25% four times in five, though small ones can be far off."}, "notes": ["The gradients are for atoms at rest. Vzz is the tensor's principal value of largest size. A coupling is the size of eQVzz/h, for the isotope's tabulated quadrupole moment Q (Stone, IAEA, INDC(NDS)-0833, 2021). A site's number counts its element's sites in the structure's order."], "caution": "Some of these results are doubtful; see the notes after them.", "values": {"sites": {"Ca": {"Vzz_1e21_V_per_m2": -0.48, "asymmetry": 0.7, "isotope": "43Ca", "quadrupole_coupling_size_MHz": 0.471, "highest_NQR_line_MHz": 0.096}, "Ag": {"Vzz_1e21_V_per_m2": -1.46, "asymmetry": 0.04}, "Zn1": {"Vzz_1e21_V_per_m2": -1.77, "asymmetry": 0.84, "Vzz_axis": "towards a neighbouring Ag", "isotope": "67Zn", "quadrupole_coupling_size_MHz": 5.22, "highest_NQR_line_MHz": 1.42}, "Zn2": {"Vzz_1e21_V_per_m2": -1.0, "asymmetry": 0.64, "Vzz_axis": "at 32° to its shortest bond (to Zn)", "isotope": "67Zn", "quadrupole_coupling_size_MHz": 2.96, "highest_NQR_line_MHz": 0.831}, "Zn3": {"Vzz_1e21_V_per_m2": 2.11, "asymmetry": 0.8, "Vzz_axis": "at 83° to its shortest bond (to Zn)", "isotope": "67Zn", "quadrupole_coupling_size_MHz": 6.22, "highest_NQR_line_MHz": 1.7}, "Zn4": {"Vzz_1e21_V_per_m2": 2.75, "asymmetry": 0.77, "Vzz_axis": "at 86° to its shortest bond (to Zn)", "isotope": "67Zn", "quadrupole_coupling_size_MHz": 8.12, "highest_NQR_line_MHz": 2.23}}}, "structure": {"cell": {"a": 5.166, "b": 12.65, "c": 6.761, "beta": 112.12}, "sites": [["Ca", "2a", 0, 0, 0], ["Ag", "2c", 0, 0, 0.5], ["Zn", "2d", 0, 0.5, 0.5], ["Zn", "4e", 0.25, 0.25, 0], ["Zn", "8j", 0.1027, 0.3876, 0.2184], ["Zn", "8j", 0.1836, 0.179, 0.354]], "relaxed_in": "r²SCAN", "starting_structure": "a calculated one from the Alexandria database"}, "ground_state": {"method": "r²SCAN", "program": "dft", "energy_above_hull_meV_per_atom": 57, "magnetic_order": "none"}, "notes_on_the_results": {"notes": ["At Zn2, a coarser mesh of k-points changes the gradient by 9%.", "At Ca and Ag, a coarser mesh of k-points may change the gradient by up to a quarter, or by 0.04 × 10²¹ V/m² where it is small.", "Where the asymmetry is near 1, Vzz's sign and axis say little."]}, "run_times": {"this_property": ["r²SCAN single point with electric field gradients, 2 runs (13 atoms): 24 s (450 k-points) and 35 s (900 k-points) on 16 vCPUs (AMD EPYC)."]}}